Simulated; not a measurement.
{"formula": "SrBi2O6", "space_group": "P-31m", "property": "shifts of the vibrations at Γ with pressure", "method": {"name": "harmonic modes at Γ, from force constants by perturbation theory in r²SCAN, in cells with 2% less and more volume, with the shape and atoms relaxed", "program": "The DFT code, with our own scripts for the modes and their slopes", "known_error": "In our tests on 14 insulators without moments, half of 62 measured slopes, all under 10 cm⁻¹ per GPa, were met within 0.4, and nine in ten within 1.1."}, "notes": ["A Grüneisen parameter is −d ln ν/d ln V, and a slope is that times the frequency over the bulk modulus, both at zero pressure and 0 K.", "In our tests, two codes' Grüneisen parameters differed by up to 0.15 for lines above 170 cm⁻¹, and mostly by up to 0.4 for those from 90 to 150, and none under 90 was compared. For a line near 90 cm⁻¹ that pressure softens fast, they were −5.9 and −4.4.", "Polar modes are taken at their transverse frequencies.", "The vibrations are calculated without spin–orbit coupling, which can shift them with such heavy atoms.", "The remaining notes are on the crystal's structure and ground state.", "The gap in r²SCAN is typically 20 to 30% too narrow, by our tests."], "caution": "The crystal's structure or ground state is in some doubt; see the notes after the results.", "values": {"highest_mode_slope_cm-1_per_GPa": 6.3, "highest_mode_gruneisen_parameter": 0.8, "least_gruneisen_parameter_of_modes_from_50_cm-1": -0.9, "modes": [{"frequency_cm-1": 84, "symmetry": "A2g", "allowed_in": "neither Raman nor infrared", "gruneisen_parameter": -0.9, "slope_cm-1_per_GPa": -1.0, "kinetic_energy_and_motion": "Bi 96%"}, {"frequency_cm-1": 121, "symmetry": "Eu", "allowed_in": "infrared", "gruneisen_parameter": 3.5, "slope_cm-1_per_GPa": 5.7, "kinetic_energy_and_motion": "Sr 85%"}, {"frequency_cm-1": 122, "symmetry": "A2u", "allowed_in": "infrared", "gruneisen_parameter": 0.0, "slope_cm-1_per_GPa": -0.1, "kinetic_energy_and_motion": "Sr 69%, O 26%"}, {"frequency_cm-1": 174, "symmetry": "Eg", "allowed_in": "Raman", "gruneisen_parameter": 0.11, "slope_cm-1_per_GPa": 0.3, "kinetic_energy_and_motion": "O 84%, Bi 16%"}, {"frequency_cm-1": 216, "symmetry": "A2u", "allowed_in": "infrared", "gruneisen_parameter": 1.21, "slope_cm-1_per_GPa": 3.6, "kinetic_energy_and_motion": "O 73%, Sr 17%"}, {"frequency_cm-1": 218, "symmetry": "Eg", "allowed_in": "Raman", "gruneisen_parameter": 0.68, "slope_cm-1_per_GPa": 2.0, "kinetic_energy_and_motion": "Bi 81%, O 19%"}, {"frequency_cm-1": 237, "symmetry": "Eu", "allowed_in": "infrared", "gruneisen_parameter": -0.03, "slope_cm-1_per_GPa": -0.1, "kinetic_energy_and_motion": "O 91%"}, {"frequency_cm-1": 265, "symmetry": "A1g", "allowed_in": "Raman", "gruneisen_parameter": 0.49, "slope_cm-1_per_GPa": 1.8, "kinetic_energy_and_motion": "O 100%"}, {"frequency_cm-1": 426, "symmetry": "Eg", "allowed_in": "Raman", "gruneisen_parameter": 0.71, "slope_cm-1_per_GPa": 4.1, "kinetic_energy_and_motion": "O 100%; stretches Bi–O"}, {"frequency_cm-1": 440, "symmetry": "Eu", "allowed_in": "infrared", "gruneisen_parameter": 0.87, "slope_cm-1_per_GPa": 5.2, "kinetic_energy_and_motion": "O 91%; stretches Bi–O"}, {"frequency_cm-1": 483, "symmetry": "Eu", "allowed_in": "infrared", "gruneisen_parameter": 0.91, "slope_cm-1_per_GPa": 6.0, "kinetic_energy_and_motion": "O 100%; stretches Bi–O"}, {"frequency_cm-1": 487, "symmetry": "A2u", "allowed_in": "infrared", "gruneisen_parameter": 0.77, "slope_cm-1_per_GPa": 5.1, "kinetic_energy_and_motion": "O 85%, Bi 15%; stretches Bi–O"}, {"frequency_cm-1": 495, "symmetry": "A2g", "allowed_in": "neither Raman nor infrared", "gruneisen_parameter": 0.68, "slope_cm-1_per_GPa": 4.6, "kinetic_energy_and_motion": "O 96%; stretches Bi–O"}, {"frequency_cm-1": 567, "symmetry": "A1u", "allowed_in": "neither Raman nor infrared", "gruneisen_parameter": 0.66, "slope_cm-1_per_GPa": 5.1, "kinetic_energy_and_motion": "O 100%; stretches Bi–O"}, {"frequency_cm-1": 568, "symmetry": "Eg", "allowed_in": "Raman", "gruneisen_parameter": 0.85, "slope_cm-1_per_GPa": 6.6, "kinetic_energy_and_motion": "O 97%; stretches Bi–O"}, {"frequency_cm-1": 577, "symmetry": "A1g", "allowed_in": "Raman", "gruneisen_parameter": 0.8, "slope_cm-1_per_GPa": 6.3, "kinetic_energy_and_motion": "O 100%; stretches Bi–O"}], "bulk_modulus_GPa": 73, "percent_change_of_axes_for_1_percent_of_volume": {"a": 0.14, "c": 0.71}}, "structure": {"cell": {"a": 5.571, "c": 5.369}, "sites": [["Sr", "1a", 0, 0, 0], ["Bi", "2d", "1/3", "2/3", 0.5], ["O", "6k", 0.3706, 0, 0.2831]], "relaxed_in": "r²SCAN", "starting_structure": "a measured one from the Crystallography Open Database"}, "ground_state": {"method": "r²SCAN", "program": "dft", "energy_above_hull_meV_per_atom": 21, "magnetic_order": "none"}, "notes_on_the_results": {"notes": ["A separate calculation of its harmonic spectrum, by frozen waves, found no imaginary mode at its own wavevectors.", "The remaining notes are on the crystal's structure and ground state.", "Learned potentials relaxed some other structures of this formula and put them higher, and DFT didn't calculate them, so one may still be lower."]}, "run_times": {"this_property": ["r²SCAN relaxation in a fixed cell, 5 runs (9 atoms, 7×7×7 k-mesh): from 6 s (1 step) to 9 s (2 steps) on 16 vCPUs (AMD EPYC), summing to 39 s.", "r²SCAN DFPT Γ-point phonons with their ground state, 3 runs (9 atoms, 5×5×5 k-mesh): 15 to 17 s each on 16 vCPUs (AMD EPYC), summing to 47 s.", "Together these used 23 vCPU-minutes."]}}